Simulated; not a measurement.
{"fragment": "CH3CH2CH", "formula": "C3H6", "face": "Ir(111)", "about": "Part of a network of reactions for the thermal atomic layer deposition of Ir on itself. The slab was cut from the crystal at rev-vdW-DF2's lattice (a = 3.859 Å), and is 11.1 Å thick, with its lowest 67% of atoms held. In rev-vdW-DF2's tests of this slab with Cl, CO and an adatom, a finer k-mesh than the energies' moved an energy of adsorption by up to 0.02 eV (1.0%), a wider cell (where the site was the same) by 0.05 eV (2.3%), and more held layers by 0.06 eV (2.9%), where the percentages are of those energies' mean size.", "method": "Plane-wave PAW DFT. rev-vdW-DF2 made the structures and vibrations, from starts that learned potentials proposed, and r²SCAN+rVV10, optB88-vdW and RPBE are single points on those structures. optB88-vdW is close kin to rev-vdW-DF2, so their agreement shows little, and RPBE has no dispersion, so it binds large fragments too weakly. A star marks what is adsorbed. Each fragment is alone in its cell on a clean face, where a film that grows is crowded and rough. Energies are electronic, with no zero-point energy unless they say so. The slab is Ir96, with its lowest 64 atoms held, in a cell of 1.03 nm² by 30 Å, with a dipole correction. Its k-mesh is 2×2 shifted for structures and 3×3 shifted for energies, which are extrapolated from a Gaussian smearing of 0.2 eV. Each energy had a search for lower electronic states. rev-vdW-DF2's also tested for a magnet, and the other methods have spin only where it found one. Free molecules and solids were relaxed in rev-vdW-DF2 too, in cells and meshes of their own, and each method has one cutoff for them and the slab. Atoms count as bonded within 1.22 times the sum of their covalent radii plus 0.1 Å, and hollows of different stacking aren't told apart. Wavenumbers are with the slab held still, so by the reduced mass the stretch of a bond to one of its atoms is too low, by up to about half where that atom is much the lighter.", "search": "The learned potential PET-MAD relaxed 48 starts, which were made by docking it at random sites. It then tried 32 changes to the lowest. Another learned potential relaxed 96 more starts. DFT relaxed 4 of the proposed structures.", "known_errors": ["Against 9 binding energies of H, O and small molecules on Ru, Rh and Ir, derived from measurements, the mean absolute error was 0.33 eV (29% of the mean size) in rev-vdW-DF2, 0.49 (43%) in r²SCAN+rVV10, 0.33 (29%) in optB88-vdW and 0.29 (25%) in RPBE. In rev-vdW-DF2, all of them were too strong. RPBE's error is mostly that of NH₃ and two alkanes, which it binds too weakly or not at all. In rev-vdW-DF2, 7 differences between them of over 0.2 eV (0.61 on average) were 25% off, and 100% had the right sign. So rev-vdW-DF2 missed our pass mark (0.2 eV and 25%, with differences under 50% off and 85% right in sign). Trends between faces are barely tested. No measured case had a halogen, a precursor or a large ligand, or was on Mo or a compound.", "A random 75 early fragments were searched again, about three times as hard and from another seed. In rev-vdW-DF2 that found a state over 0.1 eV lower (3% of a mean formation energy) in 6 of them, by at most 0.8 eV. The larger ones among them had had about 50 to 65 starts on PET-MAD, where later ones have 112."], "first_starts_that_became_something_else_on_PET-MAD": {"CH3CH2C* + H*": 19}, "formation_energy_eV": {"reaction": "3 CH4(g) → CH3CH2CH* + 3 H2(g)", "rev-vdW-DF2": 1.6, "r²SCAN+rVV10": 1.68, "optB88-vdW": 1.63, "RPBE": 2.74, "range": "1.14 eV, 60% of their mean size (0.08 eV without RPBE)", "signs": "agree"}, "in_rev-vdW-DF2": {"bonded": "C to 2 Ir", "bonds_to_the_slab_Å": {"C1–Ir(s)": [2.09, 2.09]}, "own_bonds_Å": {"C1–H2": 1.1, "C1–C3": 1.51, "C3–H4": 1.11, "C3–H5": 1.14, "C3–C6": 1.53, "C6–H7": 1.1, "C6–H8": 1.1, "C6–H9": 1.1}, "bader_charge_e": -0.12, "bader_charges_e": {"C1": -0.24, "H2": 0.03, "C3": 0.04, "H4": 0.03, "H5": -0.03, "C6": 0.03, "H7": 0.01, "H8": 0.01, "H9": 0.01}, "work_function_eV": {"clean": 5.75, "with_it": 5.09}, "d_band_centre_of_the_bonded_atoms_when_clean_eV": -2.13, "largest_move_of_a_slab_atom_Å": 0.12, "wavenumbers_cm-1": "68 90 164 205 239 298 425 571 734 782 894 972 1029 1052 1166 1225 1245 1350 1383 1429 1436 2427 2911 2917 2929 2993 3019", "poses_and_their_eV_above_it_on_the_structures_mesh": [["C to 2 Ir", 0.0], ["C to 1 Ir", 0.41]], "structure_Å": "C1 0.00 0.00 1.71; H2 0.00 0.93 2.30; C3 -0.01 -1.21 2.62; H4 0.93 -1.22 3.20; H5 0.05 -2.19 2.04; C6 -1.24 -1.29 3.52; H7 -1.17 -2.16 4.19; H8 -1.32 -0.39 4.14; H9 -2.15 -1.38 2.92; Ir(s) -1.35 0.09 0.12; Ir(s) 1.35 0.09 0.12"}, "run_times": ["a search for a fragment's poses with the learned potential PET-MAD (105 atoms): 442 s on 16 vCPUs (AMD EPYC).", "relaxations with a learned potential, and not DFT (105 atoms): 17 s on one shared H100.", "rev-vdW-DF2 relaxation of a slab, 5 runs (96 to 105 atoms): 58 to 321 s each on 16 vCPUs (AMD EPYC).", "rev-vdW-DF2 single point on a slab, with a search for lower electronic states, 3 runs (96 to 105 atoms): 37 to 484 s each on 16 vCPUs (AMD EPYC).", "r²SCAN+rVV10 single point on a slab, with a search for lower electronic states, 2 runs (96 to 105 atoms): 237 to 276 s each on 16 vCPUs (AMD EPYC).", "optB88-vdW single point on a slab, with a search for lower electronic states, 2 runs (96 to 105 atoms): 70 to 82 s each on 16 vCPUs (AMD EPYC).", "RPBE single point on a slab, with a search for lower electronic states, 2 runs (96 to 105 atoms): 52 to 73 s each on 16 vCPUs (AMD EPYC).", "rev-vdW-DF2 force constants of an adsorbate by finite differences in the DFT code, 2 runs (105 atoms): 511 to 715 s each on 16 vCPUs (AMD EPYC)."]}